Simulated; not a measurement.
{"formula": "Pd9ZnIn2", "space_group": "P4/mmm", "property": "optical response and colour of a metal", "method": {"name": "r²SCAN", "program": "dft", "known_error": "In our tests on 21 metals, its reflectance near 633 nm missed the measured one by 4 percentage points in the median, but by 19 to 28 in copper, TiN and AuAl₂, and in an earlier test by 38 in VN."}, "notes": ["The spectrum is that of independent particles, without local fields or spin–orbit coupling. The free electrons' damping isn't calculated, but taken as 0.1 eV. The transitions between bands are smeared by 0.1 eV, and their lifetimes, which would smooth peaks and dips, are left out.", "A reflectance is a flat surface's at normal incidence, and the colour is that of its mirror reflection in daylight. They and ε are means over polarisations. The film is free-standing and has that mean ε, and the sunlight is AM1.5G. The sphere is far smaller than the wavelength, and a value for a range is a mean over photon energy.", "The lowest plasmon is taken as the first energy at which ε₁ rises through zero with an ε₂ under 2, or under 5 if that zero is sharp."], "structure": {"cell": {"a": 3.981, "c": 11.735}, "sites": [["Pd", "1a", 0, 0, 0], ["Pd", "2e", 0, 0.5, 0.5], ["Pd", "2g", 0, 0, 0.329], ["Pd", "4i", 0, 0.5, 0.1579], ["Zn", "1c", 0.5, 0.5, 0], ["In", "2h", 0.5, 0.5, 0.3284]], "relaxed_in": "r²SCAN", "starting_structure": "a calculated one from the Alexandria database"}, "values": {"unscreened_plasma_energy_of_free_electrons_eV": 5.05, "least_unscreened_plasma_energy_over_polarisations_eV": 4.91, "polarisation_of_plasmon_and_onset": "none, as they are those of the mean ε", "lowest_plasmon_eV": null, "interband_onset_eV": null, "reflectance_percent": {"450 nm": 59, "550 nm": 66, "633 nm": 67, "650 nm": 67}, "permittivity_at_633_nm": {"ε1": -11, "ε2": 27}, "interband_ε2": {"0.5 eV": 54, "0.75 eV": 41, "1 eV": 28, "1.25 eV": 19, "1.5 eV": 23, "2 eV": 25, "3 eV": 9.7, "5 eV": 5.1}, "plasmonic_quality_−ε1/ε2_at_633_nm": 0.42, "colour_CIELAB": {"L*": 85, "a*": -1, "b*": 6, "C*": 6}, "sunlight_absorbed_by_an_opaque_piece_percent": 35, "daylight_through_a_10_nm_film_percent": 21, "width_of_hyperbolic_range_eV": 0.0, "absorption_of_a_small_sphere_in_water_um2_per_um3": {"400 to 700 nm": 17, "700 to 1350 nm": 5.2}, "mean_interband_ε2_from_800_to_2500_nm": 31}, "ground_state": {"method": "r²SCAN", "program": "dft", "energy_above_hull_meV_per_atom": 44, "magnetic_order": "none"}, "notes_on_the_results": {"notes": ["The free electrons' plasma energy is 5.05 eV (5.1 across c and 4.9 along c). The mean ε₁ first rises through zero at 1.45 eV, but with an ε₂ of 22 that is too damped to count as a plasmon. The mean ε has no plasmon up to 24 eV.", "Up to 8 eV, the mean ε₂ of the transitions between bands has local peaks of 33 at 1.8 eV and 8.3 at 4.4 eV. It is already over 1 at 0.3 eV, the lowest energy that is looked at, so no onset is given.", "Between 0.5 and 5 eV, a small sphere of it in water absorbs with its most prominent peak at 3.92 eV, where its cross-section for each volume is 64 μm² per μm³ and ε is −1.9 + 6.0i. By 5 eV that cross-section has risen further, to 99. The sphere's plasmon needs ε₁ near −3.5 and a small ε₂.", "From 6.93 eV to 7.01 eV, ε₁ is negative for one polarisation and positive for another. But to count as hyperbolic it has to be larger in size than ε₂ in both, and no such range is 0.05 eV wide. Within that stretch it comes nearest at 6.96 eV, where ε is 0.03 + 3.4i across c and −0.01 + 3.5i along c."]}, "run_times": {"this_property": ["r²SCAN single point with independent-particle optics (12 atoms, 324 k-points, 162-point k-mesh for the optics, 204 bands, k·p interpolation between the k-points): 3.9 min on 4 vCPUs (Intel Xeon)."]}}